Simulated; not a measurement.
{"formula": "TbGa3(BO3)4", "space_group": "R32", "property": "orbital make-up of the electronic states", "method": {"name": "r²SCAN, with Löwdin's projections of the states", "program": "our DFT code", "known_error": "In our tests on 61 crystals, our DFT code and VASP agreed within 0.05 eV on a centre and 1 point on a share nine times in ten, but another choice of orbitals often changes a share by 10 to 60% of itself, and typically moves a centre by 0.1 eV, or by 0.3 for an early metal's d and 0.7 for a metal's p."}, "notes": ["Our DFT code projects the states on free atoms' orbitals, made orthogonal by Löwdin's method, and our own script averages over energy, so counts and shares are approximate.", "A shell's centre is the mean energy of the middle 80% of its filled states, over all its element's atoms, and its marks are the means around their 10% and 90% points. Its count includes its share of the bonds, so a formally empty shell has one too.", "What a shell has below the lowest energy that is counted, as in the 2s bands of N, O and F, is left out, so its count can be short.", "Energies are from the valence-band top, and states are counted down to −12 eV, or −17 for Ga 4s. A shell may have gaps between its marks, so its centre is a mean and needn't be a level. Weight in a distant band can pull a mark far out, and the centre too.", "The shares of the highest filled and the lowest empty state are means over any states that are degenerate with them. Those within 0.3 eV can differ, since a flatter band nearby can outweigh that state.", "The rest of the states lies in shells that aren't named, such as most elements' outer s, or in no orbital, as between the atoms. At the lowest empty state it is so large that the named shells are a poor description. Most metals' empty p shells aren't projected on, so their neighbours' counts and shares take in part of that weight.", "The d shell of Tb is wide enough to take in part of the neighbours' states, so its weight in the filled states can be too high.", "The remaining notes are on the crystal's structure and ground state.", "Tb is calculated as trivalent, with its 4f electrons held in the core, so their moment and levels are left out. Its PAW file is pslibrary's, regenerated with an added f projector that was set by agreement with VASP.", "Tb's filled 4f level can really lie above the anions' bands, and narrow the gap greatly.", "The gap in r²SCAN is usually too narrow, unless a real 4f level lies inside it."], "structure": {"cell": {"a": 9.455, "c": 7.438}, "sites": [["Tb", "3a", 0, 0, 0], ["Ga", "9d", 0.5511, 0, 0], ["B", "3b", 0, 0, 0.5], ["B", "9e", 0.4464, 0, 0.5], ["O", "9e", 0.5918, 0, 0.5], ["O", "9e", 0.8543, 0, 0.5], ["O", "18f", 0.0272, 0.2126, 0.1837]], "relaxed_in": "r²SCAN", "starting_structure": "a calculated one from the Materials Project"}, "values": {"filled_shells": {"Tb 5d": {"electrons_per_atom": 1.1, "centre_eV": -3.15, "lower_mark_eV": -6.0, "upper_mark_eV": -1.2}, "Ga 4s": {"electrons_per_atom": 0.5, "centre_eV": -6.63, "lower_mark_eV": -8.0, "upper_mark_eV": -3.0}, "Ga 4p": {"electrons_per_atom": 0.8, "centre_eV": -4.47, "lower_mark_eV": -6.8, "upper_mark_eV": -1.8}, "B 2p": {"electrons_per_atom": 1.0, "centre_eV": -4.56, "lower_mark_eV": -6.5, "upper_mark_eV": -2.4}, "O 2p": {"electrons_per_atom": 4.9, "centre_eV": -2.89, "lower_mark_eV": -6.5, "upper_mark_eV": -0.7}}, "shares_within_0.3_eV_of_the_valence_band_top_percent": {"O 2p": 96, "B 2p": 1, "Tb 5d": 1, "Ga 4p": 1, "the rest": 2}, "shares_within_0.3_eV_of_the_conduction_band_bottom_percent": {"Ga 4s": 29, "Tb 5d": 19, "B 2p": 13, "O 2p": 6, "Ga 4p": 2, "the rest": 33}, "shares_of_the_highest_filled_state_percent": {"O 2p": 97, "Tb 5d": 1, "the rest": 2}, "shares_of_the_lowest_empty_state_percent": {"Ga 4s": 36, "O 2p": 3, "the rest": 61}}, "ground_state": {"method": "r²SCAN", "program": "our DFT code", "energy_above_hull_meV_per_atom": 7, "magnetic_order_without_4f_moments": "none"}, "run_times": {"this_property": ["Our DFT code, r²SCAN single point with density of states (20 atoms, 5×5×5 k-mesh, 10×10×10 k-mesh for the density of states): 38 s on 16 vCPUs (Intel Xeon)."]}}